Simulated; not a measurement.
{"formula": "AmI3O9", "space_group": "P2_1/c", "property": "effective masses", "method": {"name": "r²SCAN without spin–orbit coupling or phonons, as the bare bands' conductivity masses, averaged over each edge's carriers at 300 K", "program": "The DFT code and BoltzTraP2 26.3.1"}, "notes": ["A carrier's mass is the harmonic mean over directions.", "The distance to the next band is the least at one k-point, among the states within 0.1 eV of the edge.", "A density-of-states mass is that of one band with both spins which would hold as many carriers.", "The moments are held in their order, which a real crystal may have lost at 300 K. Another order, even of nearly the same energy, can halve or double a heavy mass.", "Values are capped at 50 mₑ. A heavier mass is only rough, and the interpolation's noise can make it far too light.", "In reality an actinide's 5f bands are much changed by spin–orbit coupling and by correlation, which are left out, so the figures for any edge that is made of them are only a rough guide.", "Coordinates of k are in the reciprocal axes of the conventional cell.", "The remaining notes are on the crystal's structure and ground state.", "Nearly all the compounds of Am from which the hull is built are copies of like elements' compounds, so a missing competing phase is likelier than usual.", "A partly filled 5f shell has several states in r²SCAN, and a calculation can end in one that is up to 0.1 eV per atom above the lowest, with another gap and another ranking of the magnetic orders. In our tests against measurement, r²SCAN bound trivalent americium too weakly, by about 0.8 eV for each Am atom, and tetravalent by 0.4. So it can make americium divalent where it really isn't.", "The ground state's moments on americium are the spins alone, without the orbital moments that spin–orbit coupling brings. In trivalent americium, the usual kind, the orbital moment cancels the spin, so americium may really have no moment.", "r²SCAN puts the filled 5f levels of americium too high and the empty ones too low, so the real gap may be much wider than r²SCAN's, as it was by 1.5 to 2 eV in our tests of three dioxides.", "With spin–orbit coupling a gap in r²SCAN is usually too narrow, so it needn't be nearer the real one than the gap without.", "r²SCAN can choose the wrong magnetic order, or give one to a crystal that really has none."], "caution": "Some of these results are doubtful; see the notes after them.", "values": {"electron_mass_mₑ": "over 50", "electron_masses_by_direction_mₑ": {"along b": 24, "along a": "over 50", "normal to the ab plane": "over 50"}, "electron_density_of_states_mass_mₑ": 13, "effective_density_of_conduction_states_at_300_K_per_cm3": 1.1e+21, "conduction_bottom_at": "zone-boundary point k = (0.5, 0, 0)", "distance_to_the_next_conduction_band_of_its_spin_eV": 0.0, "distance_to_the_conduction_bottom_of_the_other_spin_eV": 1.59, "hole_mass_mₑ": "over 50", "hole_masses_by_direction_mₑ": {"at 21° from [101]": "over 50", "along b": "over 50", "at 16° from [10−1]": "over 50"}, "hole_density_of_states_mass_mₑ": 14, "effective_density_of_valence_states_at_300_K_per_cm3": 1.3e+21, "valence_top_at": "zone-boundary point k = (0.5, 0, 0)", "distance_to_the_next_valence_band_of_its_spin_eV": 0.0, "distance_to_the_valence_top_of_the_other_spin_eV": 1.68}, "structure": {"cell": {"a": 8.821, "b": 5.922, "c": 16.823, "beta": 114.52}, "sites": [["Am", "4e", 0.1369, 0.2347, 0.0973], ["I", "4e", 0.069, 0.1841, 0.3495], ["I", "4e", 0.3587, 0.6396, 0.5217], ["I", "4e", 0.4162, 0.5961, 0.7999], ["O", "4e", 0.0641, 0.0545, 0.7051], ["O", "4e", 0.0968, 0.6102, 0.67], ["O", "4e", 0.0906, 0.0809, 0.4565], ["O", "4e", 0.1326, 0.5886, 0.4892], ["O", "4e", 0.3318, 0.5952, 0.8817], ["O", "4e", 0.3449, 0.1818, 0.2553], ["O", "4e", 0.3621, 0.0909, 0.948], ["O", "4e", 0.3687, 0.4931, 0.1323], ["O", "4e", 0.4019, 0.0255, 0.1197]], "relaxed_in": "r²SCAN", "starting_structure": "a measured one from the Crystallography Open Database"}, "ground_state": {"method": "r²SCAN", "program": "dft", "energy_above_hull_meV_per_atom": 0, "magnetic_order": "ferromagnetic", "kind_of_order_is_decided_in_this_method": false}, "notes_on_the_results": {"notes": ["Electrons, whose edge lies at the zone-boundary point k = (0.5, 0, 0): 23.5 mₑ along b, 64 along a and 2000 normal to the ab plane, with a harmonic mean of 51. Their density-of-states mass, that of one band with both spins which would hold as many carriers as all their valleys do, is 12.7 mₑ. At the edge's own wavevector, the next band of its spin lies 0.01 eV higher. Among the states within 0.1 eV of the edge, that vertical distance falls to zero. The other spin's edge lies about 1.59 eV higher.", "Holes, whose edge lies at the zone-boundary point k = (0.5, 0, 0): 52 mₑ at 21° from [101], 83 along b and 130 at 16° from [10−1], with a harmonic mean of 78. Their density-of-states mass, that of one band with both spins which would hold as many carriers as all their valleys do, is 14.0 mₑ. At the edge's own wavevector, the next band of its spin lies 0.03 eV lower. Among the states within 0.1 eV of the edge, that vertical distance falls to zero. The other spin's edge lies about 1.68 eV lower.", "The gap of these bands, 0.64 eV, is well under HSE06's, 3.35, so their edges may be other states than the real ones, or have other shapes.", "A check of the slopes at some points suggests that the interpolation makes the electrons about 8% too heavy.", "The remaining notes are on the crystal's structure and ground state.", "Another structure of this formula is level with the crystal within the error of a rough estimate, and it wasn't calculated. The estimate rests on a structure that a learned potential relaxed, and DFT didn't.", "The magnetic order is undecided, since the lowest states are too close to rank with confidence.", "The gap depends on the order: in r²SCAN and on the same k-points, another state, with opposed spins and no net moment, has a gap that is 0.06 eV wider.", "The ground state's band edges weren't searched for again with spin–orbit coupling, so its gap with that may be too wide."], "on_the_method": {"known_error": "We have no test on magnets or on bands as narrow as its electrons' and holes', whose masses depend strongly on the functional, and whose real carriers often hop as small polarons."}}, "run_times": {"this_property": ["r²SCAN single point with band energies, 7 runs (52 atoms, 60 k-points, spin-polarised): from 4.5 min (bands at 1 k-point) to 17 min (bands at 160 k-points) on 16 vCPUs, summing to 70 min.", "BoltzTraP2, band interpolation and Boltzmann transport (52 atoms, 16 bands, 42 irreducible k-points): 5 s on 4 vCPUs (AMD EPYC).", "Together these used 19 vCPU-hours."]}}